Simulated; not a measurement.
{"formula": "Zn2Mn(PO4)2", "space_group": "P-1", "property": "band gap", "method": {"name": "HSE06, without phonons or spin–orbit coupling", "program": "dft"}, "notes": ["The least direct gap is taken within one spin.", "HSE06's band edges were sought on its k-mesh, at points where the ground state's bands lie at or near their edges, and where its own levels pointed to a narrower gap. So a place that symmetry doesn't fix is usually taken from those bands, and is only rough.", "Excitations within a partly filled d shell can absorb light far below this gap.", "Coordinates of k are in the reciprocal axes of the conventional cell.", "The remaining notes are on the crystal's structure and ground state.", "r²SCAN+U can choose the wrong magnetic order, or give one to a crystal that really has none."], "caution": "The crystal's structure or ground state is in some doubt; see the notes after the results.", "values": {"band_gap_eV": 4.32, "gap_type": "between opposite spins", "valence_top_at": "near k = (0.36, 0.13, −0.43)", "conduction_bottom_at": "Γ", "least_direct_gap_eV": 4.43, "least_direct_gap_at": "Γ", "sizes_of_the_largest_moments_within_atomic_spheres_μB": {"Mn": 4.17}}, "structure": {"cell": {"a": 5.065, "b": 5.165, "c": 6.468, "alpha": 74.22, "beta": 86.49, "gamma": 65.99}, "sites": [["Zn", "2i", 0.2901, 0.2442, 0.3104], ["Mn", "1a", 0, 0, 0], ["P", "2i", 0.349, 0.3757, 0.7754], ["O", "2i", 0.1257, 0.6888, 0.6789], ["O", "2i", 0.2474, 0.2355, 0.9898], ["O", "2i", 0.3541, 0.6176, 0.1879], ["O", "2i", 0.3884, 0.1721, 0.6278]], "relaxed_in": "r²SCAN+U (U = 1.7 eV on Mn)", "starting_structure": "a calculated one from the Open Quantum Materials Database"}, "ground_state": {"method": "r²SCAN+U", "program": "dft", "energy_above_hull_meV_per_atom": 20, "band_gap_eV": 3.18, "magnetic_order": "ferromagnetic", "kind_of_order_is_decided_in_this_method": false}, "notes_on_the_results": {"notes": ["The valence top is in the majority spin, and the conduction bottom in the other.", "The remaining notes are on the crystal's structure and ground state.", "The crystal lies 20 meV per atom above another structure of this formula, one built by analogy with a form of Mg₂MnP₂O₈, in space group P2_1/c.", "The magnetic order is undecided, since the lowest states are too close to rank with confidence.", "The gap depends on the order: in r²SCAN+U and on the same k-points, another state, with opposed spins and no net moment, has a gap that is 0.08 eV wider."], "on_the_method": {"known_error": "We have no test on such salts of divalent manganese, and in our tests on ten ionic halides without moments, to which it gave 4 to 6 eV, HSE06 was 1.1 to 2.6 eV narrower than the measured band gap."}}, "run_times": {"this_property": ["HSE06 single point with band energies (13 atoms, 40 k-points, bands at 5 k-points, spin-polarised): 28 s on 16 vCPUs (AMD EPYC)."]}}